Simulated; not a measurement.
{"formula": "BaZn2As2", "space_group": "Pnma", "property": "point defect", "of": {"defect": "Zn vacancy", "site": ["Zn", "4c", 0.099, 0.25, 0.0505]}, "method": {"name": "HSE06 supercell at one k-point, with the atoms held where r²SCAN left them after a search in PBEsol, and corrected for its size", "program": "VASP 6.6.1, with our DFT code for the band gap and the permittivities, and pydefect 0.10.1 for the correction", "known_error": "This sort of defect wasn't checked systematically, but donors' levels deeper than 0.1 eV were 0.3 eV from measured ones on average, and anion vacancies' 0.5 eV."}, "notes": ["At a charge of 0 or above, the vacancy's holes can bond the anions around it in many ways. So further starting structures brought those anions together, or moved one towards the empty site. The most promising new structures, if any, were also relaxed in r²SCAN, and count where it finds them clearly lower. A still lower one isn't ruled out.", "A shallow level's depth isn't the hybrid's own, since the model takes its mass and permittivity from the study in r²SCAN."], "caution": "Some of these results are doubtful; see the notes after them.", "structure": {"cell": {"a": 10.032, "b": 4.246, "c": 10.874}, "sites": [["Ba", "4c", 0.247, 0.25, 0.3262], ["Zn", "4c", 0.048, 0.25, 0.6172], ["Zn", "4c", 0.099, 0.25, 0.0505], ["As", "4c", 0.3504, 0.25, 0.0399], ["As", "4c", 0.4788, 0.25, 0.6595]], "relaxed_in": "r²SCAN", "starting_structure": "a measured one from the Crystallography Open Database"}, "values": {"host_band_gap_eV": 0.78, "stable_charges": [0, -1, -2], "transition_levels": [{"charges": "0/-1", "above_valence_band_eV": 0.0, "below_conduction_band_eV": 0.78, "kind": "shallow acceptor"}, {"charges": "-1/-2", "above_valence_band_eV": 0.04, "below_conduction_band_eV": 0.74, "kind": "shallow acceptor"}]}, "ground_state": {"method": "r²SCAN", "program": "our DFT code", "energy_above_hull_meV_per_atom": 0, "magnetic_order": "none"}, "notes_on_the_results": {"notes": ["Charges from +2 to −2 were calculated, in a supercell of 60 atoms whose images lie 10.0 Å apart. There, at one mean-value k-point, away from Γ, VASP relaxed 21 defect structures with PBEsol, and then, with r²SCAN, the best at each charge that the defect held. A relaxation stops, often at its first step in the second functional, once it is predicted to gain under 4 meV more in the first or 8 meV in the second, and that gain is counted. One that runs out of steps may have up to 50 meV left. The size correction (after Kumagai and Oba) uses a static permittivity of 19 to 24 by axis, from our DFT code's perturbation theory with r²SCAN. That functional gives this crystal a direct gap of only 0.54 eV, so the permittivity is a rough one, from a coarse k-mesh that avoids the points of high symmetry. Of two sites it is on the one that is lowest at a charge of −2, by 0.33 eV in PBEsol. Its other charges were started only there, and on another site its levels may differ.", "VASP then ran HSE06 on two of the defect's structures and on the perfect cell, with the atoms held. Those are the states that were stable in r²SCAN or might become so, and the hybrid hasn't tested any other charge. The valence-band top is the perfect cell's highest level, moved by r²SCAN's step from its k-point to the true top, and the gap of 0.8 eV is HSE06's by our DFT code.", "As the Fermi level rises through the gap, the defect's charge goes from 0 to −1, then −2. (0/−1) is shallow: no deeper state of its hole was found, and a hydrogen-like model with a calculated band mass of 0.32 free-electron masses binds it by under 0.01 eV. (−1/−2) is shallow: no deeper state of its hole was found, and a hydrogen-like model with a calculated band mass of 0.32 free-electron masses binds it by roughly 0.037 eV. No positive state was found to be stable in the gap.", "Counting from the valence-band top, the study from r²SCAN's energies, in the same gap, has (0/−1) shallow, under 0.01 eV from the valence-band top by a hydrogen-like model; (−1/−2) shallow, about 0.037 eV from the valence-band top by a hydrogen-like model.", "At a charge of −2, its 4 nearest As (at first 2.52 to 2.58 Å away) move about 0.05 Å outwards.", "In HSE06 some of the charge is in a band at a charge of −1, so that state is left out.", "These further numbers aren't settled. A state at a charge of −1 isn't counted, since some of the charge is in a band. If it is counted, then by HSE06's own states, at −1 and −2, (−1/−2) lies 0.12 eV above the valence-band top. The energy of so spread a hole depends on the cell. At its one k-point, the perfect crystal's highest filled level lies 0.26 eV below the valence-band top, and the hole gains up to 0.09 eV by exchange with itself.", "The remaining notes are on the crystal's structure and ground state.", "Learned potentials relaxed some other structures of this formula and put them higher, and DFT didn't calculate them, so one may still be lower.", "At its size, the gap in r²SCAN is typically 20 to 40% too narrow, by our tests, and can be under half the real one."]}, "run_times": {"this_property": ["Our DFT code, r²SCAN single point (20 atoms, 24 k-points): 17 s on 4 vCPUs (Intel Xeon 6975P-C).", "Our DFT code, HSE06 single point (20 atoms, 32 k-points): 1.8 min on 32 vCPUs (AMD EPYC).", "Our DFT code, r²SCAN single point with band energies (20 atoms, 63 k-points, bands at 4 k-points): 18 s on 4 vCPUs (AMD EPYC 9R45).", "Our DFT code, r²SCAN DFPT permittivity and Born charges with their ground state (20 atoms, 20 k-points): 46 s on one H100 GPU.", "Our DFT code, r²SCAN DFPT Γ-point phonons with their ground state (20 atoms, 20 k-points): 24 min on 16 vCPUs (AMD EPYC).", "pydefect, finite-size charge corrections, 17 runs: 2 to 3 s each on 4 vCPUs, summing to 45 s.", "Its runs, timed or not, include those on the perfect crystal, and the semilocal search for the defect's structures."]}}